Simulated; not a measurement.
{"formula": "C6H7NS", "space_group": "P-1", "property": "effective masses", "method": {"name": "r²SCAN+rVV10 without spin–orbit coupling or phonons, as the bare bands' conductivity masses, averaged over each edge's carriers at 300 K", "program": "The DFT code and BoltzTraP2 26.3.1"}, "notes": ["A carrier's mass is the harmonic mean over directions.", "The distance to the next band is the least at one k-point, among the states within 0.1 eV of the edge.", "A density-of-states mass gives the effective density of states at 300 K, and can lie under the conductivity mass where a band isn't parabolic.", "Coordinates of k are in the reciprocal axes of the conventional cell.", "The remaining notes are on the crystal's structure and ground state.", "In a crystal of molecules, the gap in r²SCAN+rVV10 was typically 35 to 45% narrower than by G₀W₀ in our tests."], "caution": "Some of these results are doubtful; see the notes after them.", "structure": {"cell": {"a": 7.473, "b": 8.832, "c": 9.074, "alpha": 87.68, "beta": 81.03, "gamma": 89.68}, "sites": [["C", "2i", 0.0532, 0.0073, 0.2941], ["C", "2i", 0.0769, 0.8117, 0.0656], ["C", "2i", 0.0902, 0.1407, 0.8695], ["C", "2i", 0.111, 0.0376, 0.7519], ["C", "2i", 0.1852, 0.5809, 0.3859], ["C", "2i", 0.208, 0.6055, 0.5294], ["C", "2i", 0.2172, 0.9563, 0.2261], ["C", "2i", 0.2341, 0.4412, 0.3182], ["C", "2i", 0.2918, 0.5244, 0.7691], ["C", "2i", 0.3057, 0.3312, 0.4117], ["C", "2i", 0.3243, 0.3607, 0.5552], ["C", "2i", 0.4061, 0.8041, 0.0426], ["H", "2i", 0.0508, 0.0839, 0.3845], ["H", "2i", 0.0945, 0.7345, 0.975], ["H", "2i", 0.126, 0.67, 0.3239], ["H", "2i", 0.1607, 0.5041, 0.8389], ["H", "2i", 0.1771, 0.7125, 0.5822], ["H", "2i", 0.2064, 0.1818, 0.9137], ["H", "2i", 0.3447, 0.9865, 0.2602], ["H", "2i", 0.3325, 0.6418, 0.776], ["H", "2i", 0.3488, 0.2217, 0.3701], ["H", "2i", 0.3774, 0.2766, 0.6273], ["H", "2i", 0.3942, 0.45, 0.8056], ["H", "2i", 0.4044, 0.6804, 0.0491], ["H", "2i", 0.4324, 0.8438, 0.9257], ["H", "2i", 0.5089, 0.8477, 0.1026], ["N", "2i", 0.2297, 0.8604, 0.1121], ["N", "2i", 0.2773, 0.4965, 0.6137], ["S", "2i", 0.2105, 0.4098, 0.1388], ["S", "2i", 0.3165, 0.973, 0.6701]], "relaxed_in": "r²SCAN+rVV10", "starting_structure": "a measured one from the Crystallography Open Database"}, "values": {"electron_mass_mₑ": 4.3, "electron_masses_by_direction_mₑ": {"at 19° from the normal to the bc plane": 2.7, "at 5° from [01−1]": 5.0, "at 13° from [111]": 7.5}, "electron_density_of_states_mass_mₑ": 5.7, "effective_density_of_conduction_states_at_300_K_per_cm3": 3.4e+20, "conduction_bottom_at": "near k = (−0.01, 0.36, 0.12)", "distance_to_the_next_conduction_band_eV": 0.0, "hole_mass_mₑ": 23, "hole_masses_by_direction_mₑ": {"at 15° from the normal to the ac plane": 14, "at 17° from a": 27, "at 13° from the normal to the ab plane": 40}, "hole_density_of_states_mass_mₑ": 10, "effective_density_of_valence_states_at_300_K_per_cm3": 8.1e+20, "valence_top_at": "zone-boundary point k = (0.5, 0, 0)", "distance_to_the_next_valence_band_eV": 0.0}, "ground_state": {"method": "r²SCAN+rVV10", "program": "dft", "energy_above_hull_meV_per_atom": 179, "magnetic_order": "none"}, "notes_on_the_results": {"notes": ["HSE06 puts the valence top at zone-boundary point k = (0.5, 0, 0.5), so the holes' masses may differ from these.", "The remaining notes are on the crystal's structure and ground state.", "Its volume ends 7% smaller than in the measured structure from which it began. The calculation leaves out thermal and zero-point expansion.", "Another structure of this formula, in space group P2_1/c, made of separate C₆H₇NS molecules whose atoms are bonded differently, lies 42 meV per atom below the crystal."], "on_the_method": {"known_error": "We have no test on crystals of molecules or on bands as narrow as its electrons' and holes', whose masses depend strongly on the functional, and whose real carriers often hop as small polarons."}}, "run_times": {"this_property": ["r²SCAN+rVV10 single point with band energies, 6 runs (60 atoms, 3×3×3 k-mesh): from 9 s (bands at 1 k-point) to 53 s (bands at 320 k-points) on 16 vCPUs (Intel Xeon), summing to 3.4 min.", "BoltzTraP2, band interpolation and Boltzmann transport (60 atoms, 12 bands, 566 irreducible k-points): 6 s on 4 vCPUs (Intel Xeon).", "Together these used 55 vCPU-minutes."]}}